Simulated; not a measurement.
{"formula": "Ca4PdAu", "space_group": "C2/c", "property": "plasma frequency and Fermi velocity", "method": {"name": "r²SCAN", "program": "The DFT code and BoltzTraP2 26.3.1", "known_error": "In our tests on 28 metals, its plasma frequencies missed the measured ones by 13% in the median and were mostly too high, most of all in the magnets Fe and FeSn, at 1.7 and 2.6 times the measured."}, "notes": ["BoltzTraP2 interpolated the bands from 1268 irreducible k-points. The sums over the Fermi surface are at 300 K, without spin–orbit coupling. The plasma frequency is Drude's, unscreened. All electrons are taken to have one mean free path λ, which isn't calculated. Correlations that make electrons heavier are left out."], "values": {"plasma_frequency_eV": 2.93, "rms_fermi_velocity_1e5_m_per_s": 4.31, "resistivity_times_mean_free_path_1e-16_ohm_m2": 26.5, "lowest_plasma_frequency_eV": 2.48, "highest_plasma_frequency_eV": 3.54, "resistivity_times_mean_free_path_along_best_axis_1e-16_ohm_m2": 18.9, "resistivity_times_mean_free_path_along_worst_axis_1e-16_ohm_m2": 34.4}, "structure": {"cell": {"a": 9.405, "b": 13.646, "c": 6.676, "beta": 124.65}, "sites": [["Ca", "8f", 0.1254, 0.1785, 0.0954], ["Ca", "8f", 0.2001, 0.4417, 0.2645], ["Pd", "4e", 0, 0.0035, 0.25], ["Au", "4e", 0, 0.6349, 0.25]], "relaxed_in": "r²SCAN", "starting_structure": "a calculated one from the Alexandria database"}, "ground_state": {"method": "r²SCAN", "program": "dft", "energy_above_hull_meV_per_atom": 18, "magnetic_order": "none"}, "notes_on_the_results": {"notes": ["The plasma frequency is 3.54 eV at 20° from the normal to the ab plane, 2.67 at 20° from a and 2.48 along b, with a root mean square of 2.93. On their own k-mesh, these sums have 0.52 states per eV and atom at the Fermi level.", "The resistivity times λ is 18.9 × 10⁻¹⁶ Ω m² at 13° from the normal to the ab plane, 32.0 at 13° from a and 34.4 along b, with a harmonic mean of 26.5."]}, "run_times": {"this_property": ["r²SCAN single point with band energies, 8 runs (12 atoms, 120 k-points): from 11 s (bands at 72 k-points) to 38 s (bands at 634 k-points) on 16 vCPUs (AMD EPYC), summing to 3.7 min.", "BoltzTraP2, band interpolation and Boltzmann transport, 4 runs (12 atoms, 7 bands): from 2 s (72 irreducible k-points) to 9 s (1,268 irreducible k-points) on 4 vCPUs (AMD EPYC), summing to 16 s.", "Together these used 60 vCPU-minutes."]}}